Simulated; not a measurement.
{"material": "PtGe₂ on AlGaSb₂(001)", "family": "semiconductors under one contact", "design": {"semiconductor": "AlGaSb2", "face": "(001)", "contact": "PtGe2"}, "name": "PtGe₂ on AlGaSb₂(001)", "semiconductor": "AlGaSb2", "semiconductor_face": "(001)", "contact": "PtGe2", "contact_structure": "CaCl₂ type", "contact_space_group": "Pnnm", "spin": "none, so any magnetic order is left out", "terminating_element": null, "segregated_element": null, "method": "Periodic cells of alternating semiconductor and contact, each with two interfaces and its own orientation of the contact, which takes the strain. The learned potential PET-MAD chose each cell's endings and arrangement. Our DFT code then relaxed all but the semiconductor's middle in r²SCAN (PAW, 480 eV). A barrier joins r²SCAN's Fermi level to the bulk's HSE06 band edges through the electrostatic potential in that middle, with spin–orbit coupling in the valence edge. It and the interface energy are means of the cell's two interfaces. The interface energy is against the bulk semiconductor and the strained contact, whose strain energy is the learned potential's, at the chemical potentials given, which are in the middle of any range that is left free, and against the pure element for any added atoms. That with no reservoir has each cell at the potentials that favour it least, of those that the two crystals allow with the difference between the two mixed elements held as given. A relaxation has settled once its forces are under 0.12 eV/Å and the next step promises under 0.03 eV, or once they are under 0.35 eV/Å and two steps have gained under 0.03 eV.", "check_against_measurements": {"summary": "The calculated electron barriers were compared with 84 published values, for cleanly laid metals and a few silicides on 16 semiconductors, and their difference between two semiconductors under one contact was 0.42 eV off (root mean square), or 0.38 eV without two partly finished cases. Diamond, SiC, GaN and ZnO were then set aside, as their barriers had been 0.6 to 1.2 eV off in separate checks of changing the contact, and on the other eleven it was 0.30 eV off, against 0.58 eV for predicting none, with barriers that were 0.16 eV too low on average, and nearly 0.4 eV on ZnS, ZnTe and CdTe. The difference between two contacts on one III–V crystal was worse than predicting none, and so was that between two nitrides or other such compounds on Si or Ge. On Ge, counting a later comparison, six of the seven contacts that were calculated under 0.35 eV measure 0.49 to 0.60. The ordered alloys, InAs, GaSb, AlSb, AlP, BP, BAs, BeTe, CdSe, the polar faces of CdS, compound contacts on any of these but Si and Ge, hole barriers, interface energies and the effect of changing the face are unchecked.", "properties": {"electron barrier": {"bar": "missed, with an error in a change of 0.42 eV, against a bar of 0.40 and 1.50 for predicting no change, once two partly finished cases are counted", "least_change_taken_as_resolved": "0.45 eV"}}, "failed": {"a barrier's change between two contacts on one III–V crystal": "an error in a change of 0.22 eV, against a bar of 0.40 and 0.17 for predicting no change", "a barrier's change between two nitrides or other such compounds on Si or Ge": "an error in a change of 0.36 eV, against a bar of 0.40 and 0.26 for predicting no change"}}, "notes": ["every interface is clean and at 0 K; the search lets the outer 3 to 4 Å of each crystal mix, which for a reactive metal can take up most or all of the contact, as that may be only 11 Å thick", "the search is short and can miss the lowest arrangement, and the barriers have no image lowering or band bending", "the k-mesh is shifted to leave out the zone's centre, so states at a band's very edge aren't sampled; a negative barrier means that the Fermi level lies in the band, and its size is rough", "VASP supplied the band edges' small steps from the k-mesh to the true extrema, and the spin–orbit shift", "the two mixed elements' chemical potentials differ as the energies of formation of AlSb and GaSb do, or as nearly as the contact allows", "AlGaSb₂ is an ordered crystal, which stands for the alloy with equal parts", "a parent compound's calculated gap is 0.2 to 0.4 eV too narrow, so this crystal's is probably narrower than the real alloy's"], "caution": "Some of these results are doubtful; see the notes after them.", "electron_barrier_eV": 0.55, "hole_barrier_eV": 0.29, "hse06_band_gap_eV": 0.85, "interface_energy_J_per_m2": 0.28, "interface_energy_with_no_reservoir_J_per_m2": 0.71, "values_are": "means over the cells", "cells_without_a_result": 0, "barrier_standard_error_eV": 0.07, "barrier_standard_error_is": "from the difference between a cell's two interfaces", "chemical_potentials_against_the_elements_eV": {"Al": -0.3, "Ga": -0.23, "Sb": -0.23, "Pt": -0.49, "Ge": -0.24}, "cells": [{"contact_face": "(110)", "contact_strains_percent": [2.8, -2.1], "area_angstrom2": 76.0, "formula": "Al21Ga16Ge35Pt24Sb32", "electron_barrier_eV": 0.42, "hole_barrier_eV": 0.43, "interface_energy_J_per_m2": 0.29, "k_mesh": [4, 4, 1], "largest_force_eV_per_angstrom": 0.059, "relaxation_settled": true, "thickest_mixed_layer_angstrom": 1.0, "contact_atoms": 59, "contact_atoms_over_3.6_angstrom_from_the_semiconductors": 29, "structure_from_the_learned_potential": {"lattice_angstrom": [[8.716, 0.0, 0.0], [0.0, 8.716, 0.0], [1.285, -3.244, 39.248]], "species": ["Ge", "Ge", "Ge", "Ge", "Ge", "Ge", "Ge", "Ge", "Ge", "Pt", "Pt", "Pt", "Pt", "Pt", "Pt", "Al", "Al", "Al", "Al", "Al", "Sb", "Sb", "Sb", "Sb", "Ga", "Ga", "Ga", "Ga", "Sb", "Sb", "Sb", "Sb", "Al", "Al", "Al", "Al", "Sb", "Sb", "Sb", "Sb", "Ga", "Ga", "Ga", "Ga", "Sb", "Sb", "Sb", "Sb", "Al", "Al", "Al", "Al", "Sb", "Sb", "Sb", "Sb", "Ga", "Ga", "Ga", "Ga", "Sb", "Sb", "Sb", "Sb", "Al", "Al", "Al", "Al", "Sb", "Sb", "Sb", "Sb", "Ga", "Ga", "Ga", "Ga", "Sb", "Sb", "Sb", "Sb", "Al", "Al", "Al", "Pt", "Pt", "Pt", "Pt", "Pt", "Pt", "Al", "Ge", "Ge", "Ge", "Ge", "Ge", "Ge", "Ge", "Ge", "Ge", "Ge", "Ge", "Pt", "Pt", "Pt", "Pt", "Pt", "Pt", "Ge", "Ge", "Ge", "Ge", "Ge", "Ge", "Ge", "Ge", "Ge", "Ge", "Ge", "Ge", "Pt", "Pt", "Pt", "Pt", "Pt", "Pt", "Ge", "Ge", "Ge"], "cartesian_positions_angstrom": [[6.107, 4.359, -14.227], [6.019, 1.458, -14.194], [6.024, 7.26, -14.191], [8.553, 7.237, -13.89], [8.548, 1.488, -13.889], [8.603, 4.36, -13.858], [3.094, -0.002, -12.885], [2.965, 5.716, -12.801], [2.964, 3.006, -12.803], [4.995, 4.36, -12.018], [0.689, 0.005, -12.014], [0.549, 5.807, -11.923], [0.549, 2.918, -11.92], [4.948, 1.51, -11.925], [4.952, 7.212, -11.924], [6.932, 0.002, -11.752], [6.864, 5.785, -11.233], [6.862, 2.932, -11.228], [2.165, 1.528, -10.605], [2.156, 7.195, -10.598], [4.356, 6.64, -9.267], [4.36, 2.074, -9.263], [8.567, 6.425, -9.222], [8.571, 2.288, -9.224], [-0.024, -0.002, -7.748], [0.014, 4.357, -7.615], [4.385, -0.002, -7.642], [4.34, 4.358, -7.784], [6.537, 8.716, -6.152], [6.537, 4.358, -6.152], [2.179, 0.0, -6.152], [2.179, 4.358, -6.152], [6.537, 6.537, -4.608], [6.537, 2.179, -4.608], [2.179, 6.537, -4.608], [2.179, 2.179, -4.608], [8.716, 6.537, -3.064], [0.0, 2.179, -3.064], [4.358, 6.537, -3.064], [4.358, 2.179, -3.064], [0.0, 0.0, -1.532], [0.0, 4.358, -1.532], [4.358, 0.0, -1.532], [4.358, 4.358, -1.532], [6.537, 8.716, 0.0], [6.537, 4.358, 0.0], [2.179, 0.0, 0.0], [2.179, 4.358, 0.0], [6.537, 6.537, 1.544], [6.537, 2.179, 1.544], [2.179, 6.537, 1.544], [2.179, 2.179, 1.544], [8.716, 6.537, 3.088], [0.0, 2.179, 3.088], [4.358, 6.537, 3.088], [4.358, 2.179, 3.088], [0.0, 0.0, 4.62], [0.0, 4.358, 4.62], [4.358, 0.0, 4.62], [4.358, 4.358, 4.62], [6.537, 8.716, 6.152], [6.537, 4.358, 6.152], [2.179, 0.0, 6.152], [2.179, 4.358, 6.152], [6.514, 6.548, 7.687], [6.542, 2.161, 7.682], [2.221, 6.541, 7.715], [2.192, 2.182, 7.67], [0.018, 2.125, 9.192], [8.703, 6.58, 9.208], [4.356, 2.147, 9.224], [4.391, 6.551, 9.321], [8.549, 4.355, 10.616], [4.342, 4.302, 10.79], [8.694, 8.703, 10.841], [4.26, 0.041, 10.893], [2.028, 4.144, 12.081], [6.556, 0.543, 12.323], [6.561, 4.264, 12.385], [2.15, 8.487, 12.533], [5.572, 6.849, 13.456], [0.992, 2.33, 13.864], [1.036, 5.838, 14.091], [7.268, 2.482, 14.387], [3.268, 6.938, 14.616], [2.839, 4.031, 14.674], [7.355, 5.488, 14.69], [2.953, 1.107, 14.723], [7.213, 8.365, 14.752], [4.863, 2.583, 15.331], [4.868, 5.281, 15.599], [4.894, 8.55, 15.683], [8.02, 3.9, 16.496], [8.028, 1.162, 16.543], [8.08, 6.934, 16.586], [1.91, 6.949, 16.817], [1.844, 1.137, 16.9], [1.826, 4.008, 16.905], [5.02, 5.476, 18.064], [5.034, 8.376, 18.132], [5.028, 2.568, 17.913], [2.606, 5.482, 18.846], [2.609, 8.383, 18.865], [2.613, 2.571, 18.869], [6.998, 6.913, 18.87], [6.98, 1.13, 18.867], [6.965, 4.003, 18.837], [0.215, 5.454, 19.703], [0.214, 8.382, 19.711], [0.21, 2.572, 19.722], [3.33, 6.921, 20.835], [3.338, 1.126, 20.839], [3.334, 4.02, 20.827], [5.858, 6.925, 21.118], [5.857, 1.125, 21.116], [5.856, 4.013, 21.098], [0.266, 5.47, 22.212], [0.27, 8.384, 22.217], [0.271, 2.562, 22.225], [6.58, 5.472, 23.08], [6.579, 8.382, 23.092], [6.579, 2.571, 23.095], [2.213, 6.929, 23.089], [2.235, 1.116, 23.099], [2.217, 4.019, 23.088], [4.18, 5.471, 23.874], [4.174, 8.366, 23.94], [4.175, 2.577, 23.941]]}, "structure_relaxed_in_r2scan": {"lattice_angstrom": [[8.716, 0.0, 0.0], [0.0, 8.716, 0.0], [1.367, -3.239, 39.227]], "species": ["Ge", "Ge", "Ge", "Ge", "Ge", "Ge", "Ge", "Ge", "Ge", "Pt", "Pt", "Pt", "Pt", "Pt", "Pt", "Al", "Al", "Al", "Al", "Al", "Sb", "Sb", "Sb", "Sb", "Ga", "Ga", "Ga", "Ga", "Sb", "Sb", "Sb", "Sb", "Al", "Al", "Al", "Al", "Sb", "Sb", "Sb", "Sb", "Ga", "Ga", "Ga", "Ga", "Sb", "Sb", "Sb", "Sb", "Al", "Al", "Al", "Al", "Sb", "Sb", "Sb", "Sb", "Ga", "Ga", "Ga", "Ga", "Sb", "Sb", "Sb", "Sb", "Al", "Al", "Al", "Al", "Sb", "Sb", "Sb", "Sb", "Ga", "Ga", "Ga", "Ga", "Sb", "Sb", "Sb", "Sb", "Al", "Al", "Al", "Pt", "Pt", "Pt", "Pt", "Pt", "Pt", "Al", "Ge", "Ge", "Ge", "Ge", "Ge", "Ge", "Ge", "Ge", "Ge", "Ge", "Ge", "Pt", "Pt", "Pt", "Pt", "Pt", "Pt", "Ge", "Ge", "Ge", "Ge", "Ge", "Ge", "Ge", "Ge", "Ge", "Ge", "Ge", "Ge", "Pt", "Pt", "Pt", "Pt", "Pt", "Pt", "Ge", "Ge", "Ge"], "cartesian_positions_angstrom": [[6.062, 4.353, -14.257], [6.017, 1.464, -14.228], [6.02, 7.255, -14.223], [8.547, 7.249, -13.907], [8.541, 1.473, -13.903], [8.554, 4.359, -13.865], [3.113, 0.002, -12.856], [2.987, 5.754, -12.811], [2.988, 2.97, -12.812], [4.992, 4.359, -12.024], [0.675, 0.001, -11.981], [0.521, 5.814, -11.952], [0.524, 2.907, -11.952], [4.965, 1.506, -11.948], [4.963, 7.214, -11.946], [6.929, 0.001, -11.705], [6.861, 5.809, -11.231], [6.863, 2.911, -11.231], [2.148, 1.578, -10.623], [2.143, 7.143, -10.619], [4.331, 6.64, -9.269], [4.334, 2.071, -9.269], [8.526, 6.425, -9.206], [8.53, 2.287, -9.208], [-0.026, -0.002, -7.751], [0.03, 4.356, -7.61], [4.386, -0.003, -7.647], [4.336, 4.356, -7.791], [6.537, 8.716, -6.152], [6.537, 4.358, -6.152], [2.179, 0.0, -6.152], [2.179, 4.358, -6.152], [6.537, 6.537, -4.608], [6.537, 2.179, -4.608], [2.179, 6.537, -4.608], [2.179, 2.179, -4.608], [8.716, 6.537, -3.064], [0.0, 2.179, -3.064], [4.358, 6.537, -3.064], [4.358, 2.179, -3.064], [0.0, 0.0, -1.532], [0.0, 4.358, -1.532], [4.358, 0.0, -1.532], [4.358, 4.358, -1.532], [6.537, 8.716, 0.0], [6.537, 4.358, 0.0], [2.179, 0.0, 0.0], [2.179, 4.358, 0.0], [6.537, 6.537, 1.544], [6.537, 2.179, 1.544], [2.179, 6.537, 1.544], [2.179, 2.179, 1.544], [8.716, 6.537, 3.088], [0.0, 2.179, 3.088], [4.358, 6.537, 3.088], [4.358, 2.179, 3.088], [0.0, 0.0, 4.62], [0.0, 4.358, 4.62], [4.358, 0.0, 4.62], [4.358, 4.358, 4.62], [6.537, 8.716, 6.152], [6.537, 4.358, 6.152], [2.179, 0.0, 6.152], [2.179, 4.358, 6.152], [6.522, 6.55, 7.701], [6.541, 2.159, 7.696], [2.215, 6.542, 7.737], [2.194, 2.182, 7.689], [0.016, 2.118, 9.216], [8.698, 6.594, 9.237], [4.362, 2.16, 9.249], [4.398, 6.558, 9.336], [8.544, 4.357, 10.626], [4.367, 4.321, 10.818], [8.72, 8.706, 10.886], [4.261, 0.048, 10.909], [2.031, 4.118, 12.059], [6.555, 0.581, 12.334], [6.581, 4.252, 12.407], [2.169, 8.456, 12.551], [5.517, 6.857, 13.524], [0.98, 2.346, 13.845], [1.022, 5.825, 14.041], [7.26, 2.488, 14.372], [3.236, 6.919, 14.62], [2.812, 4.041, 14.679], [7.349, 5.497, 14.662], [2.915, 1.115, 14.723], [7.127, 8.412, 14.758], [4.806, 2.578, 15.357], [4.865, 5.293, 15.603], [4.821, 8.53, 15.703], [8.004, 3.914, 16.482], [8.028, 1.146, 16.554], [8.037, 6.95, 16.576], [1.876, 6.953, 16.826], [1.829, 1.118, 16.923], [1.809, 4.011, 16.926], [5.002, 5.454, 18.076], [5.027, 8.401, 18.146], [5.045, 2.571, 17.939], [2.59, 5.494, 18.852], [2.595, 8.372, 18.869], [2.597, 2.573, 18.853], [6.965, 6.913, 18.847], [6.977, 1.139, 18.875], [6.96, 4.014, 18.845], [0.19, 5.471, 19.7], [0.186, 8.379, 19.697], [0.193, 2.581, 19.718], [3.348, 6.925, 20.818], [3.343, 1.13, 20.807], [3.352, 4.02, 20.796], [5.868, 6.924, 21.112], [5.856, 1.128, 21.116], [5.863, 4.016, 21.109], [0.319, 5.477, 22.202], [0.308, 8.375, 22.193], [0.313, 2.577, 22.206], [6.614, 5.472, 23.071], [6.606, 8.385, 23.067], [6.611, 2.57, 23.079], [2.254, 6.942, 23.07], [2.246, 1.121, 23.067], [2.264, 4.016, 23.062], [4.195, 5.481, 23.87], [4.202, 8.387, 23.914], [4.201, 2.563, 23.914]]}}, {"contact_face": "(100)", "contact_strains_percent": [3.8, -0.9], "area_angstrom2": 38.0, "formula": "Al10Ga9Ge16Pt12Sb17", "electron_barrier_eV": 0.57, "hole_barrier_eV": 0.28, "interface_energy_J_per_m2": 0.35, "rough_electron_barriers_at_the_semiconductors_upper_and_lower_faces_from_the_field_in_its_middle_eV": [0.32, 0.82], "k_mesh": [4, 4, 1], "largest_force_eV_per_angstrom": 0.101, "relaxation_settled": true, "thickest_mixed_layer_angstrom": 0.0, "contact_atoms": 28, "contact_atoms_over_3.6_angstrom_from_the_semiconductors": 16, "structure_from_the_learned_potential": {"lattice_angstrom": [[4.358, 4.358, 0.0], [-4.358, 4.358, 0.0], [-1.775, -2.504, 39.5]], "species": ["Pt", "Pt", "Ge", "Ge", "Ge", "Ge", "Pt", "Pt", "Pt", "Sb", "Ga", "Al", "Al", "Sb", "Sb", "Ga", "Ga", "Sb", "Sb", "Al", "Al", "Sb", "Sb", "Ga", "Ga", "Sb", "Sb", "Al", "Al", "Sb", "Sb", "Ga", "Ga", "Sb", "Sb", "Al", "Al", "Sb", "Sb", "Ga", "Ga", "Sb", "Sb", "Al", "Al", "Pt", "Pt", "Pt", "Ge", "Ge", "Ge", "Ge", "Pt", "Pt", "Ge", "Ge", "Ge", "Ge", "Pt", "Pt", "Ge", "Ge", "Ge", "Ge"], "cartesian_positions_angstrom": [[2.697, 5.663, -15.968], [0.435, 3.268, -15.92], [-1.257, 4.85, -14.988], [1.133, 7.388, -14.896], [2.301, 3.822, -14.348], [0.252, 2.027, -13.652], [-0.598, 6.543, -13.314], [2.21, 5.97, -13.027], [-2.553, 4.51, -12.638], [0.298, 4.324, -11.953], [3.788, 4.332, -11.804], [-2.085, 6.343, -11.002], [-2.253, 2.676, -10.813], [0.018, 2.175, -9.308], [-0.022, 6.536, -9.196], [-0.024, 0.023, -7.698], [0.022, 4.322, -7.702], [2.179, 4.358, -6.152], [-2.179, 4.358, -6.152], [2.179, 2.179, -4.608], [2.179, 6.537, -4.608], [0.0, 6.537, -3.064], [0.0, 2.179, -3.064], [0.0, 0.0, -1.532], [0.0, 4.358, -1.532], [2.179, 4.358, 0.0], [-2.179, 4.358, 0.0], [2.179, 2.179, 1.544], [2.179, 6.537, 1.544], [0.0, 6.537, 3.088], [0.0, 2.179, 3.088], [0.0, 0.0, 4.62], [0.0, 4.358, 4.62], [2.179, 4.358, 6.152], [-2.179, 4.358, 6.152], [2.176, 2.18, 7.693], [2.184, 6.537, 7.687], [0.004, 6.519, 9.23], [-0.003, 2.174, 9.243], [0.001, 8.696, 10.76], [-0.036, 4.352, 10.798], [2.2, 4.325, 12.301], [-2.208, 4.459, 12.324], [1.805, 6.437, 13.906], [1.934, 2.422, 14.21], [3.436, 4.663, 14.918], [-2.283, 4.314, 14.998], [-0.225, 6.355, 15.375], [-0.36, 2.69, 15.597], [1.345, 4.709, 16.232], [0.54, 8.074, 16.925], [-1.901, 5.697, 17.089], [3.176, 5.264, 17.944], [0.818, 2.974, 17.977], [-0.762, 4.588, 18.974], [1.544, 6.876, 18.93], [0.356, 1.415, 19.878], [2.556, 3.591, 19.681], [-2.388, 4.139, 20.869], [-0.171, 6.324, 20.655], [-0.774, 2.507, 21.838], [1.46, 4.705, 21.639], [-1.812, 5.886, 22.567], [0.278, 7.901, 22.594]]}, "structure_relaxed_in_r2scan": {"lattice_angstrom": [[4.358, 4.358, 0.0], [-4.358, 4.358, 0.0], [-1.744, -2.492, 39.533]], "species": ["Pt", "Pt", "Ge", "Ge", "Ge", "Ge", "Pt", "Pt", "Pt", "Sb", "Ga", "Al", "Al", "Sb", "Sb", "Ga", "Ga", "Sb", "Sb", "Al", "Al", "Sb", "Sb", "Ga", "Ga", "Sb", "Sb", "Al", "Al", "Sb", "Sb", "Ga", "Ga", "Sb", "Sb", "Al", "Al", "Sb", "Sb", "Ga", "Ga", "Sb", "Sb", "Al", "Al", "Pt", "Pt", "Pt", "Ge", "Ge", "Ge", "Ge", "Pt", "Pt", "Ge", "Ge", "Ge", "Ge", "Pt", "Pt", "Ge", "Ge", "Ge", "Ge"], "cartesian_positions_angstrom": [[2.64, 5.649, -16.082], [0.365, 3.22, -15.916], [-1.326, 4.828, -14.95], [1.109, 7.362, -14.974], [2.291, 3.868, -14.39], [0.311, 2.136, -13.561], [-0.587, 6.55, -13.337], [2.257, 6.027, -13.073], [-2.647, 4.541, -12.604], [0.37, 4.399, -11.903], [3.681, 4.292, -11.839], [-2.087, 6.308, -10.95], [-2.201, 2.712, -10.84], [0.047, 2.172, -9.268], [0.023, 6.5, -9.195], [-0.022, 0.0, -7.691], [0.022, 4.318, -7.673], [2.179, 4.358, -6.152], [-2.179, 4.358, -6.152], [2.179, 2.179, -4.608], [2.179, 6.537, -4.608], [0.0, 6.537, -3.064], [0.0, 2.179, -3.064], [0.0, 0.0, -1.532], [0.0, 4.358, -1.532], [2.179, 4.358, 0.0], [-2.179, 4.358, 0.0], [2.179, 2.179, 1.544], [2.179, 6.537, 1.544], [0.0, 6.537, 3.088], [0.0, 2.179, 3.088], [0.0, 0.0, 4.62], [0.0, 4.358, 4.62], [2.179, 4.358, 6.152], [-2.179, 4.358, 6.152], [2.191, 2.181, 7.691], [2.206, 6.54, 7.691], [0.027, 6.527, 9.221], [0.027, 2.203, 9.253], [0.036, 8.709, 10.733], [-0.021, 4.388, 10.815], [2.269, 4.327, 12.296], [-2.195, 4.437, 12.307], [1.752, 6.433, 13.902], [1.931, 2.428, 14.208], [3.409, 4.678, 14.882], [-2.292, 4.316, 14.966], [-0.24, 6.336, 15.351], [-0.404, 2.689, 15.63], [1.308, 4.658, 16.198], [0.499, 8.078, 16.901], [-1.911, 5.689, 17.086], [3.143, 5.282, 17.839], [0.77, 2.917, 18.006], [-0.785, 4.574, 18.972], [1.546, 6.892, 18.867], [0.302, 1.384, 19.907], [2.557, 3.575, 19.603], [-2.429, 4.128, 20.881], [-0.145, 6.333, 20.601], [-0.85, 2.475, 21.846], [1.499, 4.714, 21.584], [-1.816, 5.89, 22.53], [0.244, 7.867, 22.61]]}}, {"contact_face": "(001)", "contact_strains_percent": [7.0, -0.9], "area_angstrom2": 38.0, "formula": "Al9Ga8Ge17Pt11Sb17", "electron_barrier_eV": 0.7, "hole_barrier_eV": 0.15, "interface_energy_J_per_m2": 0.3, "rough_electron_barriers_at_the_semiconductors_upper_and_lower_faces_from_the_field_in_its_middle_eV": [0.57, 0.83], "k_mesh": [4, 4, 1], "largest_force_eV_per_angstrom": 0.057, "relaxation_settled": true, "thickest_mixed_layer_angstrom": 1.4, "contact_atoms": 28, "contact_atoms_over_3.6_angstrom_from_the_semiconductors": 14, "structure_from_the_learned_potential": {"lattice_angstrom": [[4.358, 4.358, 0.0], [-4.358, 4.358, 0.0], [0.316, 0.385, 38.608]], "species": ["Ge", "Ge", "Pt", "Pt", "Ge", "Ge", "Ge", "Ge", "Pt", "Sb", "Al", "Al", "Sb", "Sb", "Ga", "Ga", "Sb", "Sb", "Al", "Al", "Sb", "Sb", "Ga", "Ga", "Sb", "Sb", "Al", "Al", "Sb", "Sb", "Ga", "Ga", "Sb", "Sb", "Al", "Al", "Sb", "Sb", "Ga", "Ga", "Sb", "Pt", "Sb", "Al", "Pt", "Ge", "Pt", "Ge", "Pt", "Ge", "Ge", "Pt", "Ge", "Ge", "Ge", "Pt", "Pt", "Ge", "Ge", "Ge", "Ge", "Pt"], "cartesian_positions_angstrom": [[-0.186, 0.913, -15.703], [0.173, 3.448, -15.684], [-2.185, 4.36, -15.606], [2.177, 4.363, -14.263], [1.266, 6.759, -14.102], [-1.273, 6.321, -14.108], [-0.063, 0.912, -12.978], [0.059, 3.445, -12.966], [-2.18, 4.36, -12.675], [2.177, 4.361, -11.527], [-2.086, 6.058, -10.826], [-2.27, 2.665, -10.819], [0.003, 2.181, -9.301], [-0.001, 6.539, -9.175], [-0.045, 0.038, -7.702], [0.043, 4.322, -7.702], [2.179, 4.358, -6.152], [-2.179, 4.358, -6.152], [2.179, 2.179, -4.608], [2.179, 6.537, -4.608], [0.0, 6.537, -3.064], [0.0, 2.179, -3.064], [0.0, 0.0, -1.532], [0.0, 4.358, -1.532], [2.179, 4.358, 0.0], [-2.179, 4.358, 0.0], [2.179, 2.179, 1.544], [2.179, 6.537, 1.544], [0.0, 6.537, 3.088], [0.0, 2.179, 3.088], [0.0, 0.0, 4.62], [0.0, 4.358, 4.62], [2.179, 4.358, 6.152], [-2.179, 4.358, 6.152], [2.214, 2.168, 7.676], [2.156, 6.549, 7.719], [0.041, 2.21, 9.171], [-0.03, 6.54, 9.294], [4.066, 4.428, 10.797], [0.201, 4.339, 10.886], [-2.094, 3.045, 12.194], [2.223, 4.624, 12.471], [1.668, 1.988, 12.544], [-0.056, 8.353, 13.877], [-0.502, 2.029, 14.174], [0.536, 4.271, 14.237], [-1.919, 4.683, 14.465], [-1.052, 6.662, 15.761], [2.396, 4.663, 15.862], [1.625, 7.055, 15.82], [0.113, 1.281, 17.002], [-1.877, 4.724, 17.277], [0.494, 3.79, 17.263], [-0.948, 6.727, 18.674], [-2.761, 2.74, 18.69], [2.528, 4.75, 18.703], [-1.866, 4.747, 20.111], [0.509, 3.842, 20.06], [0.126, 1.29, 20.047], [-0.963, 6.725, 21.582], [-2.777, 2.763, 21.587], [2.483, 4.74, 21.534]]}, "structure_relaxed_in_r2scan": {"lattice_angstrom": [[4.358, 4.358, 0.0], [-4.358, 4.358, 0.0], [0.331, 0.41, 38.531]], "species": ["Ge", "Ge", "Pt", "Pt", "Ge", "Ge", "Ge", "Ge", "Pt", "Sb", "Al", "Al", "Sb", "Sb", "Ga", "Ga", "Sb", "Sb", "Al", "Al", "Sb", "Sb", "Ga", "Ga", "Sb", "Sb", "Al", "Al", "Sb", "Sb", "Ga", "Ga", "Sb", "Sb", "Al", "Al", "Sb", "Sb", "Ga", "Ga", "Sb", "Pt", "Sb", "Al", "Pt", "Ge", "Pt", "Ge", "Pt", "Ge", "Ge", "Pt", "Ge", "Ge", "Ge", "Pt", "Pt", "Ge", "Ge", "Ge", "Ge", "Pt"], "cartesian_positions_angstrom": [[-0.159, 0.908, -15.714], [0.171, 3.437, -15.717], [-2.171, 4.356, -15.586], [2.182, 4.357, -14.256], [1.261, 6.728, -14.036], [-1.254, 6.346, -14.039], [-0.057, 0.904, -12.961], [0.059, 3.449, -12.974], [-2.176, 4.359, -12.657], [2.188, 4.365, -11.532], [-2.09, 6.064, -10.801], [-2.28, 2.658, -10.799], [-0.007, 2.18, -9.267], [-0.006, 6.54, -9.154], [-0.05, 0.033, -7.68], [0.05, 4.328, -7.682], [2.179, 4.358, -6.152], [-2.179, 4.358, -6.152], [2.179, 2.179, -4.608], [2.179, 6.537, -4.608], [0.0, 6.537, -3.064], [0.0, 2.179, -3.064], [0.0, 0.0, -1.532], [0.0, 4.358, -1.532], [2.179, 4.358, 0.0], [-2.179, 4.358, 0.0], [2.179, 2.179, 1.544], [2.179, 6.537, 1.544], [0.0, 6.537, 3.088], [0.0, 2.179, 3.088], [0.0, 0.0, 4.62], [0.0, 4.358, 4.62], [2.179, 4.358, 6.152], [-2.179, 4.358, 6.152], [2.223, 2.162, 7.668], [2.152, 6.544, 7.707], [0.04, 2.178, 9.159], [-0.025, 6.517, 9.314], [4.036, 4.409, 10.812], [0.197, 4.303, 10.842], [-2.06, 3.114, 12.232], [2.179, 4.71, 12.461], [1.569, 2.076, 12.545], [-0.147, 8.425, 13.904], [-0.488, 2.115, 14.213], [0.494, 4.394, 14.263], [-2.004, 4.77, 14.474], [-0.997, 6.69, 15.803], [2.427, 4.695, 15.836], [1.641, 7.087, 15.846], [0.156, 1.301, 17.012], [-1.871, 4.743, 17.267], [0.477, 3.787, 17.174], [-0.908, 6.755, 18.686], [-2.73, 2.751, 18.711], [2.551, 4.765, 18.662], [-1.845, 4.775, 20.086], [0.524, 3.86, 19.977], [0.152, 1.318, 19.994], [-0.923, 6.76, 21.572], [-2.761, 2.771, 21.575], [2.512, 4.762, 21.471]]}}, {"contact_face": "(010)", "contact_strains_percent": [7.0, 3.8], "area_angstrom2": 38.0, "formula": "Al10Ga8Ge16Pt12Sb16", "electron_barrier_eV": 0.53, "hole_barrier_eV": 0.32, "interface_energy_J_per_m2": 0.17, "rough_electron_barriers_at_the_semiconductors_upper_and_lower_faces_from_the_field_in_its_middle_eV": [0.62, 0.44], "k_mesh": [4, 4, 1], "largest_force_eV_per_angstrom": 0.07, "relaxation_settled": true, "thickest_mixed_layer_angstrom": 1.3, "contact_atoms": 28, "contact_atoms_over_3.6_angstrom_from_the_semiconductors": 13, "structure_from_the_learned_potential": {"lattice_angstrom": [[4.358, 4.358, 0.0], [-4.358, 4.358, 0.0], [-1.555, -1.854, 38.733]], "species": ["Pt", "Pt", "Ge", "Ge", "Ge", "Ge", "Al", "Pt", "Pt", "Pt", "Al", "Sb", "Sb", "Ga", "Ga", "Sb", "Sb", "Al", "Al", "Sb", "Sb", "Ga", "Ga", "Sb", "Sb", "Al", "Al", "Sb", "Sb", "Ga", "Ga", "Sb", "Sb", "Al", "Al", "Sb", "Sb", "Ga", "Ga", "Sb", "Sb", "Al", "Pt", "Al", "Pt", "Pt", "Ge", "Ge", "Ge", "Ge", "Pt", "Pt", "Ge", "Ge", "Ge", "Ge", "Pt", "Pt", "Ge", "Ge", "Ge", "Ge"], "cartesian_positions_angstrom": [[0.31, 3.297, -14.76], [-1.945, 5.276, -14.666], [-0.098, 0.811, -14.105], [-2.199, 2.804, -14.11], [-0.969, 6.681, -12.773], [0.889, 4.14, -12.46], [-2.763, 4.703, -11.97], [-0.33, 1.999, -11.901], [1.283, 6.588, -11.85], [2.075, 2.572, -10.712], [2.59, 4.964, -10.478], [-0.021, 6.566, -9.426], [0.048, 2.182, -9.09], [0.039, -0.098, -7.69], [-0.044, 4.458, -7.714], [2.179, 4.358, -6.152], [-2.179, 4.358, -6.152], [2.179, 2.179, -4.608], [2.179, 6.537, -4.608], [0.0, 6.537, -3.064], [0.0, 2.179, -3.064], [0.0, 0.0, -1.532], [0.0, 4.358, -1.532], [2.179, 4.358, 0.0], [-2.179, 4.358, 0.0], [2.179, 2.179, 1.544], [2.179, 6.537, 1.544], [0.0, 6.537, 3.088], [0.0, 2.179, 3.088], [0.0, 0.0, 4.62], [0.0, 4.358, 4.62], [2.179, 4.358, 6.152], [-2.179, 4.358, 6.152], [2.206, 2.178, 7.684], [2.14, 6.538, 7.696], [0.002, 2.206, 9.178], [-0.016, 6.514, 9.29], [-0.013, 0.064, 10.712], [0.028, 4.298, 10.834], [-2.249, 4.223, 12.308], [2.241, 4.432, 12.341], [-1.362, 6.578, 13.768], [1.803, 6.511, 13.915], [-0.219, 2.392, 14.808], [-2.837, 5.004, 14.902], [-0.056, 4.826, 15.264], [0.073, 7.447, 15.737], [2.356, 4.755, 15.746], [1.233, 1.54, 17.231], [-0.913, 3.814, 17.354], [-3.445, 3.49, 18.066], [-1.241, 1.359, 17.993], [0.656, 5.38, 18.742], [2.777, 3.182, 18.69], [-2.652, 4.3, 20.302], [-0.452, 2.117, 20.271], [-0.165, 4.603, 20.986], [2.016, 2.422, 21.01], [0.144, 7.083, 21.719], [2.341, 4.924, 21.681], [-1.013, 3.815, 23.185], [1.206, 1.625, 23.331]]}, "structure_relaxed_in_r2scan": {"lattice_angstrom": [[4.358, 4.358, 0.0], [-4.358, 4.358, 0.0], [-1.503, -1.898, 38.723]], "species": ["Pt", "Pt", "Ge", "Ge", "Ge", "Ge", "Al", "Pt", "Pt", "Pt", "Al", "Sb", "Sb", "Ga", "Ga", "Sb", "Sb", "Al", "Al", "Sb", "Sb", "Ga", "Ga", "Sb", "Sb", "Al", "Al", "Sb", "Sb", "Ga", "Ga", "Sb", "Sb", "Al", "Al", "Sb", "Sb", "Ga", "Ga", "Sb", "Sb", "Al", "Pt", "Al", "Pt", "Pt", "Ge", "Ge", "Ge", "Ge", "Pt", "Pt", "Ge", "Ge", "Ge", "Ge", "Pt", "Pt", "Ge", "Ge", "Ge", "Ge"], "cartesian_positions_angstrom": [[0.296, 3.314, -14.814], [-1.991, 5.299, -14.699], [-0.13, 0.844, -14.024], [-2.216, 2.824, -14.118], [-0.959, 6.488, -12.711], [0.813, 4.072, -12.456], [-2.729, 4.647, -11.952], [-0.315, 1.903, -11.739], [1.321, 6.555, -11.86], [2.106, 2.54, -10.689], [2.48, 4.906, -10.415], [0.01, 6.562, -9.415], [0.071, 2.196, -9.061], [0.04, -0.1, -7.682], [-0.039, 4.475, -7.698], [2.179, 4.358, -6.152], [-2.179, 4.358, -6.152], [2.179, 2.179, -4.608], [2.179, 6.537, -4.608], [0.0, 6.537, -3.064], [0.0, 2.179, -3.064], [0.0, 0.0, -1.532], [0.0, 4.358, -1.532], [2.179, 4.358, 0.0], [-2.179, 4.358, 0.0], [2.179, 2.179, 1.544], [2.179, 6.537, 1.544], [0.0, 6.537, 3.088], [0.0, 2.179, 3.088], [0.0, 0.0, 4.62], [0.0, 4.358, 4.62], [2.179, 4.358, 6.152], [-2.179, 4.358, 6.152], [2.195, 2.18, 7.689], [2.124, 6.54, 7.698], [-0.018, 2.24, 9.161], [-0.031, 6.527, 9.302], [-0.083, 0.107, 10.69], [-0.034, 4.307, 10.855], [-2.336, 4.177, 12.3], [2.2, 4.342, 12.33], [-1.048, 6.532, 13.674], [1.664, 6.446, 13.878], [-0.272, 2.404, 14.676], [-2.794, 5.157, 14.787], [-0.022, 4.753, 15.309], [0.177, 7.595, 15.705], [2.425, 4.78, 15.718], [1.328, 1.514, 17.197], [-0.908, 3.747, 17.346], [-3.414, 3.478, 18.088], [-1.176, 1.308, 18.015], [0.653, 5.366, 18.673], [2.812, 3.165, 18.698], [-2.646, 4.295, 20.326], [-0.42, 2.104, 20.28], [-0.153, 4.566, 20.938], [2.029, 2.405, 20.998], [0.126, 7.052, 21.715], [2.327, 4.89, 21.652], [-0.995, 3.815, 23.163], [1.238, 1.608, 23.313]]}}], "notes_on_the_results": {"notes": ["the search could add or remove atoms at the chemical potentials given, as if from a reservoir, and the interface energy includes what that gained; had the two crystals been their only source, with pure elements left over or the alloy's proportions shifted, the same cells would give 0.71 J/m², or less if those elements reacted in turn", "along (001) this ordered alloy is a stack of pure planes, and the search tried only three of each face's four endings, so which parent compound's layer meets the contact, and a surplus of up to a plane, may come from that limit or from only a slight preference"]}, "run_times": ["structure search with the learned potential PET-MAD, 4 runs (62 to 128 atoms): 324 to 1,022 s each on 16 vCPUs (AMD EPYC).", "r²SCAN relaxation in our DFT code, 4 runs (62 to 128 atoms): 55 to 261 s each on 16 vCPUs (AMD EPYC, Intel Xeon).", "r²SCAN single point in our DFT code (128 atoms): 1,229 s on 16 vCPUs (Intel Xeon).", "r²SCAN single point in our DFT code, 3 runs (62 to 64 atoms): 42 to 78 s each on 16 vCPUs (AMD EPYC, Intel Xeon)."]}